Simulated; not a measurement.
{"formula": "C5H12F5N2P", "space_group": "Cc", "property": "spin–orbit splittings at the band edges", "method": {"name": "r²SCAN with spin–orbit coupling", "program": "dft", "known_error": "In our tests on 11 semiconductors with no atom heavier than tellurium, r²SCAN's split-off energies were typically 5% under the measured ones (in Carrier and Wei, arXiv:cond-mat/0403409), while its gaps are usually too narrow, and its spin splittings have had only one test against measurement (Sakano et al., arXiv:1205.3005)."}, "notes": ["The bands, and so the gap, were made self-consistent with spin–orbit coupling, with no atom moved.", "Coordinates of k are in the reciprocal axes of the conventional cell.", "The remaining notes are on the crystal's structure and ground state.", "In a crystal of molecules, the gap in r²SCAN+rVV10 was typically 35 to 45% narrower than by G₀W₀ in our tests."], "values": {"r²SCAN_gap_without_the_coupling_eV": 3.9, "r²SCAN_gap_with_the_coupling_eV": 3.9, "valence_top_at": "Γ", "conduction_bottom_at": "near k = (0.44, 0, 0)", "valence_spin_splitting_meV": 0, "valence_spin_splitting_coefficient_α_eV_Å": "under 0.05", "conduction_spin_splitting_meV": 0}, "structure": {"cell": {"a": 5.974, "b": 13.59, "c": 10.386, "beta": 98.15}, "sites": [["C", "4a", 0, 0.0371, 0], ["C", "4a", 0.0727, 0.2048, 0.9267], ["C", "4a", 0.145, 0.3852, 0.4023], ["C", "4a", 0.2167, 0.448, 0.8425], ["C", "4a", 0.2424, 0.1547, 0.1416], ["H", "4a", -0.0219, 0.4162, 0.4077], ["H", "4a", 0.0031, 0.1771, 0.8316], ["H", "4a", 0.0694, 0.419, 0.881], ["H", "4a", 0.1407, 0.3514, 0.3066], ["H", "4a", 0.1742, 0.2235, 0.174], ["H", "4a", 0.1638, 0.4749, 0.7439], ["H", "4a", 0.1854, 0.3304, 0.4781], ["H", "4a", 0.2425, 0.2328, 0.922], ["H", "4a", 0.2441, 0.1002, 0.2171], ["H", "4a", 0.3433, 0.3915, 0.8406], ["H", "4a", 0.4136, 0.1691, 0.1211], ["H", "4a", 0.4707, 0.235, 0.4562], ["P", "4a", 0.1405, 0.0801, 0.5786], ["N", "4a", 0.0971, 0.1253, 0.0228], ["N", "4a", 0.3044, 0.4674, 0.4206], ["F", "4a", 0.1194, 0.0384, 0.7233], ["F", "4a", 0.1657, 0.1241, 0.4351], ["F", "4a", 0.2584, 0.1795, 0.6433], ["F", "4a", 0.3882, 0.0302, 0.5842], ["F", "4a", 0.3951, 0.3685, 0.0744]], "relaxed_in": "r²SCAN+rVV10", "starting_structure": "a measured one from the Crystallography Open Database"}, "ground_state": {"method": "r²SCAN+rVV10", "program": "dft", "energy_above_hull_meV_per_atom": 154, "magnetic_order": "none"}, "notes_on_the_results": {"notes": ["Without the coupling, neither edge is a threefold level that lies clear of the other bands, so no split-off energy is given.", "Spins at the valence edge: the band's two branches lie within 1 meV of each other. Near Γ they have no splitting that is linear in k, or one with a coefficient under 0.05 eV Å.", "Spins at the conduction edge: the band's two branches lie within 1 meV of each other. The edge is a valley away from the k-points at which time reversal makes them meet, so it has no linear coefficient.", "The remaining notes are on the crystal's structure and ground state.", "Its volume ends 8% smaller than in the measured structure from which it began. The calculation leaves out thermal and zero-point expansion."]}, "run_times": {"this_property": ["r²SCAN single point, 2 runs (50 atoms): 11 s (24 k-points) and 21 s (108 k-points) on 16 vCPUs (Intel Xeon).", "r²SCAN single point with band energies, 2 runs (50 atoms, 24 k-points): 26 s (bands at 45 k-points) and 27 s (bands at 25 k-points) on 16 vCPUs (Intel Xeon).", "r²SCAN+SOC single point with band energies (50 atoms, 24 k-points, with a search for the band edges over many further k-points): 64 s on 16 vCPUs (AMD EPYC).", "Together these used 40 vCPU-minutes."]}}